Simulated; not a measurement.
{"formula": "Sr3CoTaO7", "space_group": "Fmm2", "property": "altermagnetism and spin splitting", "method": {"name": "r²SCAN+U (U = 2.3 eV on Co)", "program": "dft", "known_error": "Its classing of a given order agreed with a second analysis for all 137 antiferromagnets in our tests, so it is as sure as the calculated order and structure."}, "notes": ["These values belong to the calculated collinear order, which may well not be the real one, and another order would have others.", "In the calculated order, spins are opposed in all of the Co–Co pairs at 3.93 Å and in none at 5.52 Å. The real crystal's pattern can be another.", "The values leave out spin–orbit coupling.", "The remaining notes are on the crystal's structure and ground state.", "In our tests on oxides, the gap in r²SCAN with a U missed measured ones by 0.5 eV on average, and was about as often too wide as too narrow.", "r²SCAN+U can choose the wrong magnetic order, or give one to a crystal that really has none.", "With a U, an order of the d orbitals can distort a crystal far more than it really does."], "caution": "The crystal's structure or ground state is in some doubt; see the notes after the results.", "structure": {"cell": {"a": 5.523, "b": 5.582, "c": 21.136}, "sites": [["Sr", "4a", 0, 0, 0], ["Sr", "4a", 0, 0, 0.1634], ["Sr", "4a", 0, 0, 0.3737], ["Co", "4a", 0, 0, 0.5776], ["Ta", "4a", 0, 0, 0.7785], ["O", "4a", 0, 0, 0.4838], ["O", "4a", 0, 0, 0.6886], ["O", "4a", 0, 0, 0.8755], ["O", "8b", 0.25, 0.25, 0.0853], ["O", "8b", 0.25, 0.25, 0.2831]], "relaxed_in": "r²SCAN+U (U = 2.3 eV on Co)", "starting_structure": "a calculated one from the Materials Project"}, "values": {"is_altermagnet": false, "largest_spin_moment_within_a_sphere_μB": 2.91}, "ground_state": {"method": "r²SCAN+U", "program": "dft", "energy_above_hull_meV_per_atom": 40, "magnetic_order": "antiferromagnetic", "kind_of_order_is_decided_in_this_method": false}, "notes_on_the_results": {"notes": ["It isn't an altermagnet, since a translation takes one spin's atoms to the other's, which makes the two spins' bands the same at every k-point. None of the orders that were searched is one.", "The remaining notes are on the crystal's structure and ground state.", "The crystal's structure is within 0.1 Å of space group I4mm.", "The crystal's relaxation began in space group P4mm with 24 atoms in the primitive cell, and didn't keep that symmetry.", "Another structure of this formula, one from the Materials Project in space group Aea2, lies 14 meV per atom below the crystal."]}}